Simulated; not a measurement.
{"formula": "C8H10", "space_group": "P2_1/c", "property": "effective masses", "method": {"name": "r²SCAN+rVV10 without spin–orbit coupling or phonons, as the bare bands' conductivity masses, averaged over each edge's carriers at 300 K", "program": "The DFT code and BoltzTraP2 26.3.1"}, "notes": ["A carrier's mass is the harmonic mean over directions.", "The distance to the next band is the least at one k-point, among the states within 0.1 eV of the edge.", "Coordinates of k are in the reciprocal axes of the conventional cell.", "The remaining notes are on the crystal's structure and ground state.", "In a crystal of molecules, the gap in r²SCAN+rVV10 was typically 35 to 45% narrower than by G₀W₀ in our tests."], "caution": "Some of these results are doubtful; see the notes after them.", "values": {"electron_mass_mₑ": 2.0, "electron_masses_by_direction_mₑ": {"along a": 1.0, "along b": 2.6, "normal to the ab plane": 5.6}, "electron_density_of_states_mass_mₑ": 3.0, "effective_density_of_conduction_states_at_300_K_per_cm3": 1.3e+20, "conduction_bottom_at": "Γ", "distance_to_the_next_conduction_band_eV": 0.0, "hole_mass_mₑ": 9.3, "hole_masses_by_direction_mₑ": {"at 2° from c": 4.0, "along b": 26, "at 2° from the normal to the bc plane": 31}, "hole_density_of_states_mass_mₑ": 15, "effective_density_of_valence_states_at_300_K_per_cm3": 1.5e+21, "valence_top_at": "near k = (0.26, 0, −0.39)", "distance_to_the_next_valence_band_eV": 0.0}, "structure": {"cell": {"a": 5.417, "b": 14.311, "c": 8.666, "beta": 115.91}, "sites": [["C", "4e", 0.012, 0.1162, 0.4154], ["C", "4e", 0.0401, 0.1786, 0.165], ["C", "4e", 0.1549, 0.1654, 0.3416], ["C", "4e", 0.1855, 0.5955, 0.7112], ["C", "4e", 0.2204, 0.6436, 0.4412], ["C", "4e", 0.2481, 0.5817, 0.1885], ["C", "4e", 0.3396, 0.6537, 0.6332], ["C", "4e", 0.3632, 0.5959, 0.3649], ["H", "4e", 0.0252, 0.1205, 0.8341], ["H", "4e", 0.1007, 0.1055, 0.5528], ["H", "4e", 0.1543, 0.2162, 0.1085], ["H", "4e", 0.1769, 0.5217, 0.6768], ["H", "4e", 0.2835, 0.6011, 0.851], ["H", "4e", 0.3346, 0.7271, 0.6676], ["H", "4e", 0.363, 0.5442, 0.1323], ["H", "4e", 0.3569, 0.1937, 0.4219], ["H", "4e", 0.4331, 0.069, 0.0551], ["H", "4e", 0.4448, 0.1324, 0.8111]], "relaxed_in": "r²SCAN+rVV10", "starting_structure": "a measured one from the Crystallography Open Database"}, "ground_state": {"method": "r²SCAN+rVV10", "program": "dft", "energy_above_hull_meV_per_atom": 100, "magnetic_order": "none"}, "notes_on_the_results": {"notes": ["The remaining notes are on the crystal's structure and ground state.", "Its volume ends 9% smaller than in the measured structure from which it began. The calculation leaves out thermal and zero-point expansion."], "on_the_method": {"known_error": "We have no test on crystals of molecules or on bands as narrow as its holes', whose masses depend strongly on the functional, and whose real carriers often hop as small polarons."}}, "run_times": {"this_property": ["r²SCAN+rVV10 single point with band energies, 7 runs (72 atoms, 24 k-points): from 9 s (bands at 2 k-points) to 1.7 min (bands at 320 k-points) on 16 vCPUs, summing to 5.3 min.", "BoltzTraP2, band interpolation and Boltzmann transport (72 atoms, 12 bands, 640 irreducible k-points): 39 s on 4 vCPUs (AMD EPYC).", "Together these used 87 vCPU-minutes."]}}